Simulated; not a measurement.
{"formula": "V6CP2", "space_group": "C2/m", "property": "plasma frequency and Fermi velocity", "method": {"name": "r²SCAN", "program": "The DFT code and BoltzTraP2 26.3.1", "known_error": "In our tests on 28 metals, its plasma frequencies missed the measured ones by 13% in the median and were mostly too high, most of all in the magnets Fe and FeSn, at 1.7 and 2.6 times the measured."}, "notes": ["BoltzTraP2 interpolated the bands from 1366 irreducible k-points. The sums over the Fermi surface are at 300 K, without spin–orbit coupling. The plasma frequency is Drude's, unscreened. All electrons are taken to have one mean free path λ, which isn't calculated. Correlations that make electrons heavier are left out."], "values": {"plasma_frequency_eV": 3.35, "rms_fermi_velocity_1e5_m_per_s": 3.17, "resistivity_times_mean_free_path_1e-16_ohm_m2": 14.7, "lowest_plasma_frequency_eV": 3.21, "highest_plasma_frequency_eV": 3.53, "resistivity_times_mean_free_path_along_best_axis_1e-16_ohm_m2": 13.6, "resistivity_times_mean_free_path_along_worst_axis_1e-16_ohm_m2": 16.1}, "structure": {"cell": {"a": 9.523, "b": 3.113, "c": 7.213, "beta": 90.92}, "sites": [["V", "4i", 0.0432, 0, 0.7228], ["V", "4i", 0.3548, 0, 0.5626], ["V", "4i", 0.3678, 0, 0.9517], ["C", "2a", 0, 0, 0], ["P", "4i", 0.2585, 0, 0.2496]], "relaxed_in": "r²SCAN", "starting_structure": "a calculated one from the Alexandria database"}, "ground_state": {"method": "r²SCAN", "program": "dft", "energy_above_hull_meV_per_atom": 3, "magnetic_order": "none"}, "notes_on_the_results": {"notes": ["The plasma frequency is 3.53 eV at 15° from the normal to the ab plane, 3.30 at 15° from a and 3.21 along b, with a root mean square of 3.35. On their own k-mesh, these sums have 0.51 states per eV and atom at the Fermi level.", "The resistivity times λ is 13.6 × 10⁻¹⁶ Ω m² at 10° from the normal to the ab plane, 14.8 along b and 16.1 at 10° from a, with a harmonic mean of 14.7."]}, "run_times": {"this_property": ["r²SCAN single point with band energies, 5 runs (9 atoms, 432 k-points): from 9 s (bands at 320 k-points) to 22 s (bands at 1,366 k-points) on 16 vCPUs (AMD EPYC), summing to 65 s.", "BoltzTraP2, band interpolation and Boltzmann transport, 3 runs (9 atoms): from 4 s (6 bands, 208 irreducible k-points) to 8 s (7 bands, 1,366 irreducible k-points) on 4 vCPUs (Intel Xeon), summing to 17 s.", "Together these used 18 vCPU-minutes."]}}